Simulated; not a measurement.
{"formula": "HoCr2Al20", "space_group": "Fd-3m", "property": "electric field gradients and quadrupole couplings", "method": {"name": "r²SCAN", "program": "our DFT code", "known_error": "In our tests on 74 crystals, none a known magnet or with a U, 83 quadrupole couplings lay typically 10% from the measured ones, but small ones can be far off, and in four salts with nearly degenerate d orbitals Fe's Mössbauer splittings were mostly 1.6 to 3 times too large."}, "notes": ["The gradients are for atoms at rest. Vzz is the tensor's principal value of largest size. A coupling is the size of eQVzz/h, for the isotope's tabulated quadrupole moment Q (Stone, IAEA, INDC(NDS)-0833, 2021). A site's number counts its element's sites in the structure's order.", "The gradients are those of the magnetic state, whose order, uneven filling of the orbitals or slight distortion can give a site a gradient or an asymmetry that the structure's symmetry forbids. Where it makes a site's atoms differ, the largest is given. An NQR line leaves out the hyperfine field of that order, which would split it.", "In our tests on five metals of lanthanides with 4f in the core, each relaxed in both codes, our DFT code's and VASP's gradients at atoms other than the lanthanide and Pt differed by up to a quarter, and small ones and their asymmetries by more.", "Any hyperfine field from the 4f moments of Ho is left out.", "The remaining notes are on the crystal's structure and ground state.", "Ho is calculated as trivalent, with its 4f electrons held in the core, so their moment and levels are left out. Its PAW file is pslibrary's, regenerated with an added f projector that was set by agreement with VASP.", "r²SCAN puts the magnetic metals Cr, Fe and Co too low in energy beside many of their compounds, so one that has been made can seem unstable, most of all where that element is among its competing phases.", "r²SCAN can give a metal moments that are too large, or that the real one lacks, and can choose the wrong order."], "caution": "Some of these results are doubtful; see the notes after them.", "values": {"sites": {"Ho": {"Vzz_1e21_V_per_m2": 0.0}, "Cr": {"Vzz_1e21_V_per_m2": -1.83, "asymmetry": 0.0, "isotope": "53Cr", "quadrupole_coupling_size_MHz": 6.65, "highest_NQR_line_MHz": 3.32}, "Al1": {"Vzz_1e21_V_per_m2": -1.29, "asymmetry": 0.0, "Vzz_axis": "along ⟨111⟩ (towards a neighbouring Ho)", "isotope": "27Al", "quadrupole_coupling_size_MHz": 4.59, "highest_NQR_line_MHz": 1.38}, "Al2": {"Vzz_1e21_V_per_m2": -3.05, "asymmetry": 0.19, "Vzz_axis": "along ⟨110⟩ (towards a neighbouring Cr)", "isotope": "27Al", "quadrupole_coupling_size_MHz": 10.8, "highest_NQR_line_MHz": 3.21}, "Al3": {"Vzz_1e21_V_per_m2": 1.4, "asymmetry": 0.28, "Vzz_axis": "along ⟨110⟩", "isotope": "27Al", "quadrupole_coupling_size_MHz": 4.95, "highest_NQR_line_MHz": 1.46}}}, "structure": {"origin_choice": 2, "cell": {"a": 14.336}, "sites": [["Ho", "8a", 0.125, 0.125, 0.125], ["Cr", "16d", 0.5, 0.5, 0.5], ["Al", "16c", 0, 0, 0], ["Al", "48f", 0.4883, 0.125, 0.125], ["Al", "96g", 0.0585, 0.0585, 0.3261]], "relaxed_in": "r²SCAN", "starting_structure": "a calculated one from the Open Quantum Materials Database"}, "ground_state": {"method": "r²SCAN", "program": "our DFT code", "energy_above_hull_meV_per_atom": 9, "magnetic_order_without_4f_moments": "ferromagnetic"}, "notes_on_the_results": {"notes": ["By Löwdin's projections, Al1's p orbital along the axis of Vzz holds 0.69 electrons, and the two across it 0.60 each on average; Al2's p orbital along the axis of Vzz holds 0.81 electrons, and the two across it 0.67 each on average; Al3's p orbital along the axis of Vzz holds 0.68 electrons, and the two across it 0.73 each on average. These counts move charge from anions to cations, so they compare only between sites with like neighbours, and to about 0.03 electron. In our tests an imbalance of under 0.2 electron followed the gradient poorly.", "At Cr, a coarser mesh of k-points may change the gradient by up to a quarter, or by 0.04 × 10²¹ V/m² where it is small."]}, "run_times": {"this_property": ["Our DFT code, r²SCAN single point with electric field gradients, 2 runs (46 atoms, spin-polarised): 30 s (5×5×5 k-mesh) and 33 s (4×4×4 k-mesh) on 16 vCPUs (AMD EPYC).", "Our DFT code, r²SCAN single point (46 atoms, 5×5×5 k-mesh, spin-polarised): 45 s on 16 vCPUs (AMD EPYC).", "Together these used 29 vCPU-minutes."]}}